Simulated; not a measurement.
{"formula": "RhSi", "space_group": "Pnma", "property": "orbital make-up of the electronic states", "method": {"name": "r²SCAN, with Löwdin's projections of the states", "program": "our DFT code", "known_error": "In our tests on 61 crystals, our DFT code and VASP agreed within 0.05 eV on a centre and 1 point on a share nine times in ten, but another choice of orbitals often changes a share by 10 to 60% of itself, and typically moves a centre by 0.1 eV, or by 0.3 for an early metal's d and 0.7 for a metal's p."}, "notes": ["Our DFT code projects the states on free atoms' orbitals, made orthogonal by Löwdin's method, and our own script averages over energy, so counts and shares are approximate.", "A shell's centre is the mean energy of the middle 80% of its filled states, over all its element's atoms, and its marks are the means around their 10% and 90% points. Its count includes its share of the bonds, so a formally empty shell has one too.", "Energies are from the Fermi level, and states are counted down to −12 eV, or −17 for Si 3p. A shell may have gaps between its marks, so its centre is a mean and needn't be a level. Weight in a distant band can pull a mark far out, and the centre too.", "Densities of states are of both spins, and are converged to about 5%, except beside narrow peaks and in dips. Those at the Fermi level are averaged over about 0.1 eV, so beside a steep edge they take in its tail.", "The rest of the states lies in shells that aren't named, such as most elements' outer s, or in no orbital, as between the atoms. Most metals' empty p shells aren't projected on, so their neighbours' counts and shares take in part of that weight."], "caution": "The crystal's structure or ground state is in some doubt; see the notes after the results.", "structure": {"cell": {"a": 5.545, "b": 3.089, "c": 6.379}, "sites": [["Rh", "4c", 0.0021, 0.25, 0.2026], ["Si", "4c", 0.1838, 0.25, 0.5568]], "relaxed_in": "r²SCAN", "starting_structure": "a calculated one from the Materials Project"}, "values": {"filled_shells": {"Rh 4d": {"electrons_per_atom": 8.4, "centre_eV": -3.37, "lower_mark_eV": -6.0, "upper_mark_eV": -1.3}, "Si 3p": {"electrons_per_atom": 2.6, "centre_eV": -4.39, "lower_mark_eV": -8.3, "upper_mark_eV": -1.2}}, "states_at_the_fermi_level_per_eV_per_atom": 0.27, "mean_states_per_eV_per_atom_in_ranges_from_the_fermi_level": {"−1.5 to 0 eV": 0.48, "−0.3 to 0 eV": 0.33, "0 to 0.3 eV": 0.25, "0 to 1.5 eV": 0.26}, "shares_at_the_fermi_level_percent": {"Rh 4d": 69, "Si 3p": 21, "the rest": 10}, "states_at_the_fermi_level_per_eV_per_atom_of_its_element": {"Rh 4d": 0.37, "Si 3p": 0.11}}, "ground_state": {"method": "r²SCAN", "program": "our DFT code", "energy_above_hull_meV_per_atom": 0, "magnetic_order": "none"}, "notes_on_the_results": {"notes": ["Within 1.5 eV of the Fermi level the density of states, per eV and atom and averaged over about 0.1 eV, is highest (1.00) at the lower end of that range. Within 1.5 eV of the Fermi level it is lowest (0.24) at +0.55 eV.", "The remaining notes are on the crystal's structure and ground state.", "Only estimates put some other structures of this formula higher, so one may still be lower. They rest partly on a stored DFT result in VASP's r²SCAN, shifted by a fit to the scale of our DFT code's r²SCAN, and partly on a structure that a learned potential relaxed, and DFT didn't."]}, "run_times": {"this_property": ["Our DFT code, r²SCAN single point with density of states (8 atoms, 504 k-points, 2,772-point k-mesh for the density of states): 12 s on 16 vCPUs (AMD EPYC)."]}}